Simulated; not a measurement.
{"formula": "Na2Mg2NiH6", "space_group": "Pnma", "property": "self-trapping of a carrier as a small polaron", "of": {"carrier": "hole"}, "method": {"name": "r²SCAN supercell at one k-point, searched from several distortions in PBEsol, with the carrier's self-interaction avoided by taking its energy from an orbital of the distorted, neutral cell and its forces from a run with a twentieth of it, and corrected for the cell's size", "program": "VASP 6.6.1, with our DFT code for the permittivities, and pydefect 0.10.1 for the correction", "known_error": "In 34 cases in oxides and halides, of which only three were free holes, it agreed with measurement on whether a carrier traps itself."}, "notes": ["The remaining notes are on the crystal's structure and ground state.", "The gap in r²SCAN is typically 20 to 30% too narrow, by our tests."], "structure": {"cell": {"a": 11.311, "b": 8.36, "c": 5.345}, "sites": [["Na", "4c", 0.1063, 0.25, 0.0447], ["Na", "4c", 0.3287, 0.25, 0.5648], ["Mg", "8d", 0.1272, 0.5077, 0.5635], ["Ni", "4c", 0.4998, 0.25, 0.9443], ["H", "4c", 0.132, 0.25, 0.4731], ["H", "4c", 0.4088, 0.25, 0.1653], ["H", "8d", 0.0217, 0.6035, 0.2664], ["H", "8d", 0.2234, 0.4843, 0.8711]], "relaxed_in": "r²SCAN", "starting_structure": "a measured one from the Crystallography Open Database"}, "values": {"trapping_energy_eV": null}, "ground_state": {"method": "r²SCAN", "program": "our DFT code", "energy_above_hull_meV_per_atom": 0, "magnetic_order": "none"}, "notes_on_the_results": {"notes": ["The supercell has 88 atoms, and its images lie 9.9 Å apart. In that cell, at one mean-value k-point, away from Γ, VASP relaxed five starting distortions with PBEsol, in which none gave a state that counts as trapped, and then the likeliest that hadn't stayed localised with r²SCAN. In r²SCAN, at that k-point, the undistorted cell's highest filled orbital is 88% on Ni and 7% on H, counting only what lies within spheres about the atoms. The hole's level is the energy of the highest filled orbital of the distorted, neutral cell.", "Self-trapping energy: not settled, since the distortion binds the hole, but it spreads too far for this cell to show by how much.", "In the lowest structure in r²SCAN where the hole hasn't spread right through the cell, it gains 0.10 eV over a free one at the valence-band top. That is only for information, and lacks the correction for the cell's size, which would probably raise it."]}, "run_times": {"this_property": ["Our DFT code, r²SCAN single point (44 atoms, 24 k-points): 22 s on 4 vCPUs (AMD EPYC).", "Our DFT code, r²SCAN DFPT Γ-point phonons, permittivity and Born charges with their ground state (44 atoms, 36 k-points, further k-points of its own for the field's response): 2.5 min on 16 vCPUs (AMD EPYC).", "pydefect, finite-size charge corrections: 6 s on 4 vCPUs (AMD EPYC)."]}}